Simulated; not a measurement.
{"formula": "MgGa3", "space_group": "I4/mmm", "property": "plasma frequency and Fermi velocity", "method": {"name": "r²SCAN", "program": "The DFT code and BoltzTraP2 26.3.1", "known_error": "In our tests on 28 metals, its plasma frequencies missed the measured ones by 13% in the median and were mostly too high, most of all in the magnets Fe and FeSn, at 1.7 and 2.6 times the measured."}, "notes": ["BoltzTraP2 interpolated the bands from 278 irreducible k-points. The sums over the Fermi surface are at 300 K, without spin–orbit coupling. The plasma frequency is Drude's, unscreened. All electrons are taken to have one mean free path λ, which isn't calculated. Correlations that make electrons heavier are left out."], "caution": "The crystal's structure or ground state is in some doubt; see the notes after the results.", "values": {"plasma_frequency_eV": 9.67, "rms_fermi_velocity_1e5_m_per_s": 14.1, "resistivity_times_mean_free_path_1e-16_ohm_m2": 7.73, "lowest_plasma_frequency_eV": 9.64, "highest_plasma_frequency_eV": 9.72, "resistivity_times_mean_free_path_along_best_axis_1e-16_ohm_m2": 7.6, "resistivity_times_mean_free_path_along_worst_axis_1e-16_ohm_m2": 7.79}, "structure": {"cell": {"a": 4.092, "c": 8.532}, "sites": [["Mg", "2a", 0, 0, 0], ["Ga", "2b", 0, 0, 0.5], ["Ga", "4d", 0, 0.5, 0.25]], "relaxed_in": "r²SCAN", "starting_structure": "a calculated one from the Alexandria database"}, "ground_state": {"method": "r²SCAN", "program": "dft", "energy_above_hull_meV_per_atom": 90, "magnetic_order": "none"}, "notes_on_the_results": {"notes": ["The plasma frequency is 9.64 eV in the ab plane and 9.72 along c, with a root mean square of 9.67. On their own k-mesh, these sums have 0.32 states per eV and atom at the Fermi level.", "The resistivity times λ is 7.79 × 10⁻¹⁶ Ω m² in the ab plane and 7.60 along c, with a harmonic mean of 7.73.", "The remaining notes are on the crystal's structure and ground state.", "Another structure of this formula, one from the Materials Project in space group Pm-3m, lies 11 meV per atom below the crystal."]}, "run_times": {"this_property": ["r²SCAN single point with band energies, 3 runs (4 atoms, 600 k-points): from 7 s (bands at 105 k-points) to 11 s (bands at 278 k-points) on 4 vCPUs, summing to 28 s.", "BoltzTraP2, band interpolation and Boltzmann transport, 2 runs (4 atoms, 5 bands): 11 s (105 irreducible k-points) and 12 s (278 irreducible k-points) on 4 vCPUs (AMD EPYC).", "Together these used 3.4 vCPU-minutes."]}}